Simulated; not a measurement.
{"material": "amorphous Si₀.₈Al₀.₂O₁.₉ on monolayer MoSe₂", "family": "amorphous insulators on monolayer channels", "design": {"channel": "MoSe2", "host": "Si", "guest": "Al", "share": 0.2, "nitrogen": 0}, "what": "one periodic stack of amorphous Si₀.₈Al₀.₂O₁.₉ and monolayer MoSe₂, with two interfaces", "formula": "Al10Mo12H8O99Se24Si40", "method": "A stack is periodic, with one perfect trigonal prismatic sheet of 12 formula units between the two faces of a film of the insulator. The film was melted and quenched alone by the learned potential PET-MAD, with every mass set to 25 u, and four hydrogens on each face, which extra anions balance (two H₂O in an oxide). Restraints kept it within 21 Å, the anions apart, and each hydrogen on an anion near its face. That potential, with D3's dispersion, laid the sheet on the film and set the stack's height. Then r²SCAN+rVV10 relaxed its atoms for up to about eight steps at Γ, and r²SCAN at one other k-point lined up the sheet and the film's middle by the potentials at their atoms. The insulator's edges are medians over 6 cells of the glass alone, which PET-MAD quenched and r²SCAN relaxed. They are from PBE0 with 1/ε∞ of exact exchange, in one snapshot of PET-MAD's zero-point and 300 K vibrations. The sheet is cut from the 2H crystal, as r²SCAN+rVV10 relaxes that. Its edges are the free sheet's in HSE06, each moved as spin–orbit coupling moves r²SCAN's. The code is our DFT code, but for the crystal, the spin–orbit shifts and the glass's ε∞, which are VASP's.", "check_against_measurements": {"summary": "This method failed its check, against 20 barriers for holes by photoemission on MoS₂ and WS₂ of one or more layers. A change of insulator was 1.31 eV off (root mean square), where 0.5 was allowed and predicting no change gives 1.28. The values were 1.0 eV off, and the worst, one each of TiO₂ and ZnO, 2.5 eV. Three changes of channel on silica were 0.95 eV off, against 0.57. Six conduction edges by internal photoemission were from 0.4 eV too low to 1.4 eV too high. These figures are from before hydrogen was tethered to the anions in the melt. The channel's gap, which the barrier for electrons subtracts, is unchecked, as are the density, the permittivity and the bonds.", "properties": {}}, "caveats": ["The barriers rest on the dipoles of the film's faces, which the potential and the assumed amount of hydrogen set, and the standard errors leave that out. The potential feels no long-range field, and nothing keeps a film unpolarised. So a stack's barriers are for the film's middle, between faces whose own can differ by 2 eV. An insulator that is grown on a sheet may meet it quite differently, and its screening of the sheet's gap isn't included.", "A stack has a gap if r²SCAN gives it over 0.3 eV at its one k-point. The others are averaged in, and the mean is unsound if they are the majority.", "By our own rule, a cell is partly crystallised if its cations' strongest Bragg peak is over half a perfect crystal's. Glassy ones have 0.15 to 0.4 of it, and some lie between.", "The hybrid's gaps of these glasses can miss those of real films by about 2 eV either way. Silica's is 9.9 eV against a measured 8.9 (Afanas'ev and Stesmans, 2000).", "The quick quench leaves defects in some films, such as molecules of water, or silicon with under four anions."], "this_stack": {"electron_barrier_ev": 2.226, "hole_barrier_ev": 4.951, "r2scan_gap_at_one_k_point_ev": 1.992}, "mean_of_all_stacks": {"electron_barrier_ev": 2.297, "hole_barrier_ev": 4.881, "percent_with_a_gap": 100.0}, "partly_crystallised": false, "strongest_bragg_peak_of_the_cations": 0.216, "closest_pair_across_without_hydrogen": {"atoms": "Se–O", "angstrom": 3.0}, "hydrogens_on_no_anion": 0, "oxygens_with_two_or_more_hydrogens": 0, "silicons_with_under_four_anions": 0, "quench_ps": 13.8, "structure_from_learned_potential": {"lattice_angstrom": [[11.46, 0.0, 0.0], [-5.73, 9.924, 0.0], [0.0, 0.0, 27.954]], "sites_fractional": [["Mo", 0.1767, 0.6889, 0.0523], ["Se", 0.844, 0.3551, 0.9925], ["Se", 0.8438, 0.3564, 0.1108], ["Mo", 0.3438, 0.0226, 0.0525], ["Se", 0.0115, 0.6895, 0.9926], ["Se", 0.0095, 0.6884, 0.1112], ["Mo", 0.177, 0.189, 0.0519], ["Se", 0.8433, 0.8559, 0.9927], ["Se", 0.8431, 0.8551, 0.1113], ["Mo", 0.3431, 0.5226, 0.0517], ["Se", 0.0103, 0.1884, 0.9931], ["Se", 0.0104, 0.1888, 0.1113], ["Mo", 0.51, 0.8563, 0.0534], ["Se", 0.1764, 0.5226, 0.9927], ["Se", 0.1768, 0.522, 0.1114], ["Mo", 0.5095, 0.3551, 0.0515], ["Se", 0.1768, 0.0217, 0.993], ["Se", 0.1761, 0.0222, 0.1113], ["Mo", 0.6769, 0.6896, 0.052], ["Se", 0.3432, 0.3558, 0.9922], ["Se", 0.3434, 0.3564, 0.1104], ["Mo", 0.843, 0.0217, 0.0522], ["Se", 0.5096, 0.6914, 0.9937], ["Se", 0.5097, 0.6875, 0.1113], ["Mo", 0.6768, 0.1886, 0.0519], ["Se", 0.3445, 0.8566, 0.9941], ["Se", 0.3422, 0.8557, 0.1122], ["Mo", 0.8449, 0.523, 0.0514], ["Se", 0.5097, 0.1882, 0.9925], ["Se", 0.5111, 0.1899, 0.1108], ["Mo", 0.0095, 0.8548, 0.0521], ["Se", 0.6772, 0.5223, 0.9928], ["Se", 0.6773, 0.5216, 0.1101], ["Mo", 0.0106, 0.3555, 0.052], ["Se", 0.6753, 0.0207, 0.9937], ["Se", 0.6778, 0.0237, 0.1119], ["O", 0.4363, 0.9324, 0.611], ["Si", 0.9923, 0.4864, 0.389], ["Si", 0.747, 0.0634, 0.6843], ["O", 0.4079, 0.2567, 0.2028], ["Si", 0.8831, 0.1517, 0.5925], ["Si", 0.5293, 0.6149, 0.7529], ["O", 0.4595, 0.7295, 0.4696], ["O", 0.8535, 0.0881, 0.809], ["O", 0.8573, 0.0086, 0.5715], ["Si", 0.4777, 0.6891, 0.5224], ["Si", 0.0421, 0.2407, 0.3987], ["Si", 0.4529, 0.0067, 0.7135], ["Si", 0.6197, 0.3166, 0.8416], ["O", 0.797, 0.8702, 0.859], ["Si", 0.1635, 0.718, 0.8486], ["Si", 0.8829, 0.5132, 0.3045], ["O", 0.7806, 0.4142, 0.85], ["O", 0.584, 0.5361, 0.2213], ["Al", 0.6763, 0.5304, 0.669], ["O", 0.5212, 0.5959, 0.3984], ["Si", 0.9031, 0.3923, 0.5409], ["O", 0.0026, 0.4984, 0.3299], ["Si", 0.2184, 0.328, 0.3081], ["Al", 0.6984, 0.7049, 0.8431], ["O", 0.8778, 0.6464, 0.3257], ["O", 0.944, 0.558, 0.7753], ["Al", 0.5111, 0.7357, 0.4115], ["Si", 0.7696, 0.8211, 0.7022], ["O", 0.6135, 0.8122, 0.5469], ["O", 0.252, 0.7241, 0.8954], ["O", 0.7707, 0.1312, 0.6314], ["O", 0.1978, 0.9867, 0.3466], ["O", 0.4327, 0.1005, 0.6734], ["O", 0.5318, 0.3629, 0.8724], ["O", 0.6053, 0.0368, 0.7075], ["O", 0.5268, 0.5853, 0.8102], ["O", 0.3475, 0.6483, 0.5547], ["Si", 0.5138, 0.5317, 0.3481], ["O", 0.1461, 0.1476, 0.6819], ["O", 0.1874, 0.7231, 0.502], ["O", 0.7781, 0.4119, 0.5607], ["Si", 0.7515, 0.0128, 0.4282], ["Al", 0.07, 0.9637, 0.6918], ["O", 0.0914, 0.8854, 0.5428], ["O", 0.0862, 0.8877, 0.6417], ["O", 0.3949, 0.7419, 0.3705], ["O", 0.2994, 0.0378, 0.256], ["O", 0.2832, 0.282, 0.603], ["O", 0.1242, 0.2166, 0.7771], ["O", 0.4931, 0.3262, 0.542], ["O", 0.39, 0.5952, 0.7321], ["O", 0.1519, 0.8697, 0.4339], ["Al", 0.9575, 0.2082, 0.7689], ["Al", 0.2302, 0.1742, 0.742], ["Si", 0.5502, 0.3587, 0.7345], ["Si", 0.881, 0.033, 0.8573], ["O", 0.0985, 0.6283, 0.4143], ["O", 0.5918, 0.3349, 0.7859], ["O", 0.7768, 0.9958, 0.4838], ["O", 0.3598, 0.4236, 0.3343], ["O", 0.0097, 0.371, 0.7848], ["Si", 0.1057, 0.7241, 0.4573], ["O", 0.6601, 0.0895, 0.4242], ["Si", 0.9162, 0.7149, 0.2722], ["Si", 0.525, 0.4487, 0.4963], ["O", 0.0635, 0.8451, 0.2704], ["O", 0.8061, 0.7476, 0.2504], ["O", 0.281, 0.8376, 0.3085], ["O", 0.2913, 0.1292, 0.4255], ["Si", 0.2679, 0.5519, 0.6935], ["Si", 0.1807, 0.2052, 0.8324], ["O", 0.6208, 0.4682, 0.6125], ["Si", 0.3579, 0.1989, 0.2561], ["O", 0.9205, 0.9081, 0.7205], ["O", 0.2066, 0.8659, 0.8305], ["Al", 0.8163, 0.495, 0.4588], ["O", 0.0491, 0.1025, 0.8633], ["O", 0.1389, 0.2404, 0.4413], ["O", 0.9286, 0.6849, 0.5776], ["Al", 0.4563, 0.4561, 0.8585], ["O", 0.5976, 0.7801, 0.2297], ["O", 0.8448, 0.4655, 0.4003], ["O", 0.1679, 0.4106, 0.2756], ["Si", 0.2641, 0.2279, 0.4593], ["O", 0.0051, 0.6389, 0.8642], ["O", 0.1891, 0.7525, 0.6032], ["Si", 0.8782, 0.5633, 0.8272], ["O", 0.2716, 0.1421, 0.8124], ["Si", 0.9389, 0.7645, 0.5269], ["Si", 0.641, 0.6774, 0.2522], ["O", 0.8311, 0.8097, 0.5165], ["Si", 0.3283, 0.214, 0.5624], ["O", 0.5483, 0.9958, 0.3351], ["Si", 0.3248, 0.8004, 0.6411], ["O", 0.3341, 0.8552, 0.6951], ["O", 0.7588, 0.7016, 0.6691], ["O", 0.1069, 0.2369, 0.3481], ["O", 0.2403, 0.2272, 0.2734], ["Si", 0.563, 0.0852, 0.3829], ["O", 0.4828, 0.2573, 0.2926], ["O", 0.6694, 0.8743, 0.4012], ["O", 0.5807, 0.1619, 0.8524], ["O", 0.0332, 0.2246, 0.6153], ["O", 0.3928, 0.2767, 0.7262], ["O", 0.184, 0.6293, 0.8072], ["O", 0.3899, 0.9738, 0.3932], ["O", 0.8335, 0.0913, 0.9027], ["Al", 0.1937, 0.6373, 0.5517], ["O", 0.7435, 0.3721, 0.3043], ["O", 0.5793, 0.6422, 0.3049], ["O", 0.8725, 0.2403, 0.55], ["O", 0.6693, 0.4836, 0.4782], ["O", 0.3229, 0.6601, 0.6491], ["O", 0.7922, 0.6377, 0.8224], ["O", 0.1832, 0.9988, 0.7387], ["O", 0.228, 0.4051, 0.672], ["O", 0.1405, 0.552, 0.7179], ["O", 0.9177, 0.5806, 0.25], ["O", 0.8954, 0.1102, 0.4033], ["O", 0.6622, 0.3836, 0.6952], ["Al", 0.2694, 0.9945, 0.7911], ["O", 0.3345, 0.0875, 0.5847], ["Si", 0.1705, 0.2654, 0.6428], ["O", 0.5859, 0.2079, 0.5984], ["O", 0.6013, 0.4569, 0.3527], ["O", 0.9459, 0.6792, 0.478], ["Si", 0.602, 0.3305, 0.3303], ["O", 0.7257, 0.9146, 0.6733], ["Si", 0.7666, 0.9063, 0.5298], ["Si", 0.6317, 0.3591, 0.5817], ["Si", 0.2087, 0.9262, 0.2948], ["O", 0.4054, 0.367, 0.459], ["Si", 0.0786, 0.809, 0.595], ["Si", 0.0672, 0.5237, 0.7709], ["O", 0.5093, 0.5631, 0.5219], ["O", 0.6615, 0.7618, 0.7479], ["O", 0.8781, 0.1582, 0.7146], ["O", 0.2825, 0.3519, 0.8546], ["Si", 0.3987, 0.8654, 0.3458], ["O", 0.4252, 0.029, 0.7675], ["O", 0.5761, 0.6103, 0.8919], ["O", 0.8976, 0.4197, 0.4852], ["O", 0.5777, 0.2279, 0.3741], ["Si", 0.4496, 0.081, 0.6174], ["O", 0.0456, 0.4941, 0.5646], ["O", 0.0319, 0.3754, 0.4033], ["O", 0.5697, 0.5155, 0.7243], ["Si", 0.2515, 0.9907, 0.4001], ["O", 0.2394, 0.1771, 0.5148], ["H", 0.4552, 0.3545, 0.2025], ["H", 0.6527, 0.5321, 0.2026], ["H", 0.61, 0.7968, 0.1959], ["H", 0.1224, 0.451, 0.292], ["H", 0.784, 0.1339, 0.8917], ["H", 0.6087, 0.5994, 0.9225], ["H", 0.3411, 0.8013, 0.8957], ["H", 0.5532, 0.1056, 0.8241]]}, "structure_after_r2scan": {"lattice_angstrom": [[11.46, 0.0, 0.0], [-5.73, 9.924, 0.0], [0.0, 0.0, 27.954]], "sites_fractional": [["Mo", 0.1981, 0.731, 0.053], ["Se", 0.866, 0.3977, 0.9929], ["Se", 0.8658, 0.3984, 0.1124], ["Mo", 0.365, 0.0656, 0.053], ["Se", 0.0331, 0.7319, 0.993], ["Se", 0.032, 0.7314, 0.1124], ["Mo", 0.1978, 0.231, 0.0527], ["Se", 0.8652, 0.8988, 0.9931], ["Se", 0.8655, 0.8984, 0.1124], ["Mo", 0.3647, 0.5647, 0.0529], ["Se", 0.0312, 0.2308, 0.9932], ["Se", 0.0317, 0.2309, 0.1124], ["Mo", 0.5317, 0.8991, 0.0537], ["Se", 0.1978, 0.5636, 0.9935], ["Se", 0.1982, 0.5643, 0.1125], ["Mo", 0.5308, 0.397, 0.0525], ["Se", 0.198, 0.0645, 0.9932], ["Se", 0.1977, 0.0645, 0.1123], ["Mo", 0.699, 0.733, 0.0529], ["Se", 0.3643, 0.398, 0.993], ["Se", 0.3644, 0.3978, 0.1118], ["Mo", 0.8649, 0.0648, 0.0529], ["Se", 0.5314, 0.7334, 0.9939], ["Se", 0.5317, 0.7314, 0.1123], ["Mo", 0.6988, 0.2323, 0.0528], ["Se", 0.3656, 0.8991, 0.9942], ["Se", 0.3641, 0.8986, 0.1127], ["Mo", 0.8675, 0.565, 0.0525], ["Se", 0.5318, 0.2311, 0.993], ["Se", 0.5328, 0.2318, 0.1119], ["Mo", 0.0315, 0.8976, 0.0527], ["Se", 0.6995, 0.5651, 0.994], ["Se", 0.6998, 0.5647, 0.1111], ["Mo", 0.0317, 0.3973, 0.053], ["Se", 0.6971, 0.0646, 0.9942], ["Se", 0.6991, 0.0662, 0.1127], ["O", 0.4322, 0.9225, 0.6102], ["Si", 0.9863, 0.4786, 0.3877], ["Si", 0.7444, 0.0586, 0.6834], ["O", 0.4082, 0.2526, 0.2057], ["Si", 0.8808, 0.1428, 0.592], ["Si", 0.5296, 0.6065, 0.7523], ["O", 0.4603, 0.7265, 0.4699], ["O", 0.8519, 0.0736, 0.8071], ["O", 0.8526, 0.998, 0.5718], ["Si", 0.4739, 0.6796, 0.5222], ["Si", 0.0356, 0.2334, 0.3993], ["Si", 0.4488, 0.9979, 0.7129], ["Si", 0.6221, 0.3052, 0.8379], ["O", 0.7942, 0.8582, 0.8582], ["Si", 0.1645, 0.7083, 0.8493], ["Si", 0.8708, 0.5016, 0.3041], ["O", 0.7811, 0.4041, 0.8492], ["O", 0.5728, 0.5365, 0.2197], ["Al", 0.67, 0.5236, 0.6662], ["O", 0.5157, 0.5873, 0.3996], ["Si", 0.8996, 0.3818, 0.5407], ["O", 0.9928, 0.4885, 0.3288], ["Si", 0.2108, 0.317, 0.3099], ["Al", 0.6969, 0.692, 0.8444], ["O", 0.8673, 0.6344, 0.3263], ["O", 0.9455, 0.55, 0.7754], ["Al", 0.5079, 0.7287, 0.4114], ["Si", 0.7645, 0.8141, 0.6997], ["O", 0.6085, 0.7991, 0.5485], ["O", 0.2609, 0.7182, 0.8936], ["O", 0.7693, 0.1273, 0.6305], ["O", 0.1872, 0.971, 0.3462], ["O", 0.424, 0.0888, 0.6727], ["O", 0.5285, 0.3499, 0.8656], ["O", 0.6024, 0.0327, 0.706], ["O", 0.528, 0.5771, 0.8094], ["O", 0.3422, 0.6373, 0.5538], ["Si", 0.5046, 0.5189, 0.3497], ["O", 0.1463, 0.1385, 0.6813], ["O", 0.1817, 0.7109, 0.5012], ["O", 0.7734, 0.3985, 0.5608], ["Si", 0.744, 0.0022, 0.4294], ["Al", 0.0674, 0.9546, 0.6913], ["O", 0.0864, 0.8746, 0.5427], ["O", 0.0841, 0.8768, 0.6417], ["O", 0.3911, 0.7351, 0.3707], ["O", 0.2883, 0.0271, 0.2555], ["O", 0.2803, 0.272, 0.6021], ["O", 0.1226, 0.2071, 0.7761], ["O", 0.4871, 0.3143, 0.541], ["O", 0.3887, 0.5821, 0.7312], ["O", 0.1462, 0.862, 0.435], ["Al", 0.9557, 0.1977, 0.7683], ["Al", 0.2303, 0.1643, 0.7422], ["Si", 0.5519, 0.3499, 0.7323], ["Si", 0.879, 0.0209, 0.8562], ["O", 0.0918, 0.6222, 0.4126], ["O", 0.6044, 0.3218, 0.7808], ["O", 0.769, 0.981, 0.4846], ["O", 0.3489, 0.4086, 0.3388], ["O", 0.0086, 0.3604, 0.7848], ["Si", 0.0999, 0.7146, 0.4569], ["O", 0.6469, 0.0728, 0.4268], ["Si", 0.9039, 0.7035, 0.2726], ["Si", 0.5197, 0.4377, 0.4959], ["O", 0.0544, 0.8293, 0.2704], ["O", 0.7955, 0.7409, 0.2529], ["O", 0.2777, 0.8293, 0.3075], ["O", 0.2818, 0.1199, 0.4235], ["Si", 0.266, 0.5417, 0.6933], ["Si", 0.178, 0.195, 0.8317], ["O", 0.6174, 0.4639, 0.6089], ["Si", 0.3507, 0.1887, 0.2573], ["O", 0.9157, 0.8987, 0.718], ["O", 0.2016, 0.8543, 0.8304], ["Al", 0.8113, 0.4845, 0.4588], ["O", 0.0469, 0.0899, 0.8619], ["O", 0.1336, 0.2341, 0.4417], ["O", 0.9251, 0.6729, 0.5777], ["Al", 0.4537, 0.4454, 0.8573], ["O", 0.5903, 0.7807, 0.235], ["O", 0.8386, 0.4544, 0.4004], ["O", 0.165, 0.4041, 0.278], ["Si", 0.2582, 0.2187, 0.4585], ["O", 0.0052, 0.6287, 0.8645], ["O", 0.1859, 0.742, 0.6026], ["Si", 0.8789, 0.5542, 0.8275], ["O", 0.2685, 0.1316, 0.8109], ["Si", 0.9339, 0.753, 0.5272], ["Si", 0.6305, 0.672, 0.2533], ["O", 0.8254, 0.7974, 0.5172], ["Si", 0.3235, 0.2026, 0.5614], ["O", 0.5437, 0.9886, 0.336], ["Si", 0.3223, 0.7902, 0.6407], ["O", 0.3322, 0.8451, 0.6946], ["O", 0.7504, 0.6946, 0.6656], ["O", 0.0954, 0.2226, 0.3485], ["O", 0.2344, 0.2193, 0.2746], ["Si", 0.555, 0.074, 0.3845], ["O", 0.4683, 0.2377, 0.297], ["O", 0.667, 0.866, 0.4006], ["O", 0.5852, 0.1518, 0.8499], ["O", 0.0308, 0.2135, 0.6148], ["O", 0.393, 0.2705, 0.727], ["O", 0.1837, 0.6173, 0.8084], ["O", 0.3816, 0.9636, 0.3931], ["O", 0.8359, 0.0828, 0.9012], ["Al", 0.189, 0.627, 0.5513], ["O", 0.7323, 0.3594, 0.3051], ["O", 0.5667, 0.6253, 0.3056], ["O", 0.8722, 0.2304, 0.5486], ["O", 0.665, 0.4732, 0.4788], ["O", 0.3199, 0.6499, 0.6487], ["O", 0.7919, 0.6277, 0.8222], ["O", 0.1796, 0.9877, 0.7381], ["O", 0.225, 0.3955, 0.6709], ["O", 0.1404, 0.5433, 0.7185], ["O", 0.9023, 0.5685, 0.2499], ["O", 0.8871, 0.1072, 0.4058], ["O", 0.6558, 0.3743, 0.6897], ["Al", 0.2643, 0.9821, 0.791], ["O", 0.328, 0.075, 0.5835], ["Si", 0.1681, 0.2552, 0.6424], ["O", 0.5788, 0.1984, 0.5984], ["O", 0.5921, 0.4443, 0.3546], ["O", 0.9406, 0.6691, 0.4781], ["Si", 0.5923, 0.3175, 0.3323], ["O", 0.7217, 0.9097, 0.6716], ["Si", 0.7609, 0.8938, 0.5308], ["Si", 0.6271, 0.3494, 0.5811], ["Si", 0.2001, 0.9135, 0.2939], ["O", 0.4012, 0.3556, 0.4581], ["Si", 0.0752, 0.7981, 0.5949], ["Si", 0.0673, 0.5137, 0.7717], ["O", 0.5021, 0.5516, 0.5208], ["O", 0.6571, 0.7545, 0.7451], ["O", 0.8758, 0.1518, 0.7137], ["O", 0.2798, 0.3416, 0.8536], ["Si", 0.3941, 0.8569, 0.3451], ["O", 0.4201, 0.0182, 0.7669], ["O", 0.5728, 0.5958, 0.8916], ["O", 0.8941, 0.4107, 0.4851], ["O", 0.5742, 0.2186, 0.3769], ["Si", 0.4431, 0.0701, 0.6168], ["O", 0.041, 0.4846, 0.5648], ["O", 0.0316, 0.3717, 0.4022], ["O", 0.5733, 0.5084, 0.7241], ["Si", 0.2427, 0.9798, 0.3996], ["O", 0.234, 0.1661, 0.5138], ["H", 0.4523, 0.3503, 0.2051], ["H", 0.6294, 0.5467, 0.1923], ["H", 0.5784, 0.7867, 0.2011], ["H", 0.1152, 0.442, 0.2927], ["H", 0.7761, 0.1152, 0.8918], ["H", 0.6029, 0.5863, 0.923], ["H", 0.3022, 0.8011, 0.9114], ["H", 0.5474, 0.0906, 0.8231]]}, "definitions": "The barrier for holes is the channel's valence edge less the insulator's, and that for electrons is the insulator's conduction edge less the channel's. By our own rule, the glass's valence edge passes over one filled level for every 20 anions, which in oxides usually puts it 0.2 to 0.7 eV under the highest, and with nitrogen can put it further. Its conduction edge passes over up to as many empty levels that are spread over fewer than ten atoms.", "run_times": ["r²SCAN and HSE06 on the channel in our DFT code, 2 runs (3 to 12 atoms): 10 to 58 s each on 16 vCPUs (AMD EPYC).", "melt, quench and vibrations of the glass with PET-MAD, 6 runs (116 atoms): 2,184 to 2,346 s each on 4 vCPUs (AMD EPYC).", "r²SCAN relaxation of the glass in our DFT code, 6 runs (116 atoms): 107 to 225 s each on 16 vCPUs (AMD EPYC, Intel Xeon).", "levels of the glass in our DFT code, once with HSE06 and twice with dielectric-dependent PBE0, 6 runs (116 atoms): 189 to 423 s each on 16 vCPUs (AMD EPYC).", "melt and quench of the film with PET-MAD, 16 runs (157 atoms): 2,177 to 3,056 s each on 4 vCPUs (AMD EPYC).", "relaxation of the sheet on the film with PET-MAD and D3, 16 runs (193 atoms): 630 to 1,792 s each on 4 vCPUs (AMD EPYC).", "r²SCAN+rVV10 relaxation of the stack in our DFT code, 16 runs (193 atoms): 75 to 249 s each on 16 vCPUs (AMD EPYC, Intel Xeon)."]}